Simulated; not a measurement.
{"formula": "Cs2SeOF4", "space_group": "Cmcm", "property": "Bader charges", "method": {"name": "r²SCAN, with Bader's analysis of the density", "program": "our DFT code", "known_error": "In our tests on over 100 crystals, our DFT code's and VASP's mean charges of an element differed by 0.01 e in the median, and by about 0.3 e at most, in perchlorates, where our DFT code's match a calculation with all the electrons."}, "notes": ["A Bader charge is not an oxidation state: in a salt it's usually smaller, and in an alloy it also counts how the atoms share the space.", "Our own script averages the atoms' charges, and gives any maximum of the density on a bond between two like atoms of a non-metal or metalloid to those atoms.", "The remaining notes are on the crystal's structure and ground state.", "The gap of a halide in r²SCAN is typically 25 to 35% too narrow, by our tests."], "structure": {"cell": {"a": 6.467, "b": 14.47, "c": 7.152}, "sites": [["Cs", "4c", 0, 0.0506, 0.25], ["Cs", "4c", 0, 0.738, 0.25], ["Se", "4c", 0, 0.3825, 0.25], ["O", "4c", 0, 0.271, 0.25], ["F", "16h", 0.2213, 0.3888, 0.0561]], "relaxed_in": "r²SCAN", "starting_structure": "a calculated one, made by putting other elements into a structure from the Materials Project or the Crystallography Open Database and relaxing it with the learned potential PET-OMat"}, "values": {"mean_charges_e": {"Cs": 0.93, "Se": 2.2, "O": -1.11, "F": -0.74}, "mean_basin_volumes_Å3": {"Cs": 34.3, "Se": 13.7, "O": 17.3, "F": 16.3}}, "ground_state": {"method": "r²SCAN", "program": "our DFT code", "energy_above_hull_meV_per_atom": 0, "magnetic_order": "none"}, "run_times": {"this_property": ["Our DFT code, r²SCAN single point with Bader charges (16 atoms, 120 k-points): 55 s on 4 vCPUs (Intel Xeon)."]}}